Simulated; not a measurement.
{"series": "on bare α-quartz SiO₂(0001), closed by siloxane bridges: a precursor of Zr dissociates at its bond to NMe₂", "what_changes": "the rest of the precursor", "about": "These values are gathered from the members' own records, and the series may have further members that aren't given here. A pair of members is compared in the methods that have both. The methods disagree on it if two put it in opposite orders, each by more than any stated margin, and it's otherwise too close to tell if one is within that margin. Signs are counted likewise. A percentage is null where the mean size is within the margin. Agreement between methods doesn't show that they're right.", "quantities": [{"quantity": "the barrier from the lowest earlier minimum on the surface to the saddle, in eV", "methods_and_checks": [{"for": ["Zr(NMe₂)₄"], "about": "Plane-wave PAW DFT on slabs in VASP 6.6.1, with no zero-point terms. A learned potential proposed the structures, r²SCAN+rVV10 converged them, and any other method is a single point on those. This sort of step missed our check against measurements. Against 2 measured activation energies of water's and methanol's sticking on Si(001), with zero-point terms added, r²SCAN+rVV10 was off by 0.45 eV on average (123% of their mean size), and too low in each. On the same structures the error was 0.27 eV (74%) in HSE06-D3(BJ), 0.33 eV (92%) in rev-vdW-DF2, 0.15 eV (40%) in RPBE. An apparent activation energy of sticking is only a rough measure of the saddle's energy from the gas. No precursor was checked. These checks, and any counts of repeated searches, are from calculations in our DFT code, another code. On our DFT code's structures for 81 cases, VASP's barriers and energies differed from that code's by a mean 0.016 eV in r²SCAN+rVV10 (1.4% of their mean size), by 0.009 eV or less in HSE06-D3(BJ) and RPBE (under 1%), and by 0.031 eV in rev-vdW-DF2 (3%). In the 38 quickest of 64 cases that were repeated whole, r²SCAN+rVV10's values differed by a median 0.013 eV (1%). But three of those searches ended with another path or site, and had values up to fourfold, or 1.5 eV, apart. RPBE has no dispersion term, so can put a state that dispersion binds, as it does a large adsorbed molecule, far too high. The methods' agreement is therefore also counted without it."}, {"for": ["ZrCp(NMe₂)₃"], "about": "Plane-wave PAW DFT on slabs in VASP 6.6.1, with no zero-point terms. A learned potential proposed the structures, r²SCAN+rVV10 converged them, and any other method is a single point on those. This sort of step missed our check against measurements. Against 2 measured activation energies of water's and methanol's sticking on Si(001), with zero-point terms added, r²SCAN+rVV10 was off by 0.45 eV on average (123% of their mean size), and too low in each. On the same structures the error was 0.27 eV (74%) in HSE06-D3(BJ), 0.33 eV (92%) in rev-vdW-DF2, 0.15 eV (40%) in RPBE. An apparent activation energy of sticking is only a rough measure of the saddle's energy from the gas. No precursor was checked. These checks, and any counts of repeated searches, are from calculations in our DFT code, another code. On our DFT code's structures for 81 cases, VASP's barriers and energies differed from that code's by a mean 0.016 eV in r²SCAN+rVV10 (1.4% of their mean size), by 0.009 eV or less in HSE06-D3(BJ) and RPBE (under 1%), and by 0.031 eV in rev-vdW-DF2 (3%). In the 38 quickest of 64 cases that were repeated whole, r²SCAN+rVV10's values differed by a median 0.013 eV (1%). But three of those searches ended with another path or site, and had values up to fourfold, or 1.5 eV, apart. RPBE has no dispersion term, so can put a state that dispersion binds, as it does a large adsorbed molecule, far too high. The methods' agreement is therefore also counted without it. A value “on a cluster” is a hybrid's on the slab, corrected to the named method on a cluster that is cut from it, and so isn't independent of that hybrid's."}], "members": [{"member": "Zr(NMe₂)₄", "note": "Its own record lists a doubt. Its saddle is very loose, or another motion's.", "r²SCAN+rVV10": 3.21, "HSE06-D3(BJ)": 3.22, "rev-vdW-DF2": 3.08, "RPBE": 3.76}, {"member": "ZrCp(NMe₂)₃", "note": "Its own record lists a doubt. Its saddle is very loose, or another motion's.", "r²SCAN+rVV10": 2.96, "HSE06-D3(BJ)": 2.97, "rev-vdW-DF2": 2.8, "RPBE": 3.92, "ωB97M-V on a cluster": 2.81}], "agreement": {"margin": 0.03, "all methods but RPBE and ωB97M-V on a cluster": {"on_each_member's_sign": {"agree": 2, "disagree": 0}, "on_each_pair's_order": {"agree": 1, "disagree": 0}}, "all methods": {"on_each_member's_sign": {"agree": 2, "disagree": 0}, "on_each_pair's_order": {"agree": 0, "disagree": 1}}, "HSE06-D3(BJ) against r²SCAN+rVV10": {"on_each_member's_sign": {"agree": 2, "disagree": 0}, "on_each_pair's_order": {"agree": 1, "disagree": 0}, "mean_difference": 0.01, "mean_absolute_difference_as_percent_of_the_mean_size": 0.3, "mean_absolute_difference_in_changes_between_members_as_percent_of_their_mean_size": 0.0}, "rev-vdW-DF2 against r²SCAN+rVV10": {"on_each_member's_sign": {"agree": 2, "disagree": 0}, "on_each_pair's_order": {"agree": 1, "disagree": 0}, "mean_difference": -0.145, "mean_absolute_difference_as_percent_of_the_mean_size": 4.7, "mean_absolute_difference_in_changes_between_members_as_percent_of_their_mean_size": 12.0}, "RPBE against r²SCAN+rVV10": {"on_each_member's_sign": {"agree": 2, "disagree": 0}, "on_each_pair's_order": {"agree": 0, "disagree": 1}, "mean_difference": 0.755, "mean_absolute_difference_as_percent_of_the_mean_size": 24.5, "mean_absolute_difference_in_changes_between_members_as_percent_of_their_mean_size": 164.0}}}, {"quantity": "the largest rise on the whole way from the reactants to the products, any desorption included, in eV", "methods_and_checks": [{"for": ["Zr(NMe₂)₄"], "about": "Plane-wave PAW DFT on slabs in VASP 6.6.1, with no zero-point terms. A learned potential proposed the structures, r²SCAN+rVV10 converged them, and any other method is a single point on those. This sort of step missed our check against measurements. Against 2 measured activation energies of water's and methanol's sticking on Si(001), with zero-point terms added, r²SCAN+rVV10 was off by 0.45 eV on average (123% of their mean size), and too low in each. On the same structures the error was 0.27 eV (74%) in HSE06-D3(BJ), 0.33 eV (92%) in rev-vdW-DF2, 0.15 eV (40%) in RPBE. An apparent activation energy of sticking is only a rough measure of the saddle's energy from the gas. No precursor was checked. These checks, and any counts of repeated searches, are from calculations in our DFT code, another code. On our DFT code's structures for 81 cases, VASP's barriers and energies differed from that code's by a mean 0.016 eV in r²SCAN+rVV10 (1.4% of their mean size), by 0.009 eV or less in HSE06-D3(BJ) and RPBE (under 1%), and by 0.031 eV in rev-vdW-DF2 (3%). In the 38 quickest of 64 cases that were repeated whole, r²SCAN+rVV10's values differed by a median 0.013 eV (1%). But three of those searches ended with another path or site, and had values up to fourfold, or 1.5 eV, apart. RPBE has no dispersion term, so can put a state that dispersion binds, as it does a large adsorbed molecule, far too high. The methods' agreement is therefore also counted without it."}, {"for": ["ZrCp(NMe₂)₃"], "about": "Plane-wave PAW DFT on slabs in VASP 6.6.1, with no zero-point terms. A learned potential proposed the structures, r²SCAN+rVV10 converged them, and any other method is a single point on those. This sort of step missed our check against measurements. Against 2 measured activation energies of water's and methanol's sticking on Si(001), with zero-point terms added, r²SCAN+rVV10 was off by 0.45 eV on average (123% of their mean size), and too low in each. On the same structures the error was 0.27 eV (74%) in HSE06-D3(BJ), 0.33 eV (92%) in rev-vdW-DF2, 0.15 eV (40%) in RPBE. An apparent activation energy of sticking is only a rough measure of the saddle's energy from the gas. No precursor was checked. These checks, and any counts of repeated searches, are from calculations in our DFT code, another code. On our DFT code's structures for 81 cases, VASP's barriers and energies differed from that code's by a mean 0.016 eV in r²SCAN+rVV10 (1.4% of their mean size), by 0.009 eV or less in HSE06-D3(BJ) and RPBE (under 1%), and by 0.031 eV in rev-vdW-DF2 (3%). In the 38 quickest of 64 cases that were repeated whole, r²SCAN+rVV10's values differed by a median 0.013 eV (1%). But three of those searches ended with another path or site, and had values up to fourfold, or 1.5 eV, apart. RPBE has no dispersion term, so can put a state that dispersion binds, as it does a large adsorbed molecule, far too high. The methods' agreement is therefore also counted without it. A value “on a cluster” is a hybrid's on the slab, corrected to the named method on a cluster that is cut from it, and so isn't independent of that hybrid's."}], "members": [{"member": "Zr(NMe₂)₄", "note": "Its own record lists a doubt. Its saddle is very loose, or another motion's.", "r²SCAN+rVV10": 3.21, "HSE06-D3(BJ)": 3.22, "rev-vdW-DF2": 3.08, "RPBE": 4.7}, {"member": "ZrCp(NMe₂)₃", "note": "Its own record lists a doubt. Its saddle is very loose, or another motion's.", "r²SCAN+rVV10": 2.96, "HSE06-D3(BJ)": 2.97, "rev-vdW-DF2": 2.8, "RPBE": 4.36, "ωB97M-V on a cluster": 2.81}], "agreement": {"margin": 0.03, "all methods but RPBE and ωB97M-V on a cluster": {"on_each_member's_sign": {"agree": 2, "disagree": 0}, "on_each_pair's_order": {"agree": 1, "disagree": 0}}, "all methods": {"on_each_member's_sign": {"agree": 2, "disagree": 0}, "on_each_pair's_order": {"agree": 1, "disagree": 0}}, "HSE06-D3(BJ) against r²SCAN+rVV10": {"on_each_member's_sign": {"agree": 2, "disagree": 0}, "on_each_pair's_order": {"agree": 1, "disagree": 0}, "mean_difference": 0.01, "mean_absolute_difference_as_percent_of_the_mean_size": 0.3, "mean_absolute_difference_in_changes_between_members_as_percent_of_their_mean_size": 0.0}, "rev-vdW-DF2 against r²SCAN+rVV10": {"on_each_member's_sign": {"agree": 2, "disagree": 0}, "on_each_pair's_order": {"agree": 1, "disagree": 0}, "mean_difference": -0.145, "mean_absolute_difference_as_percent_of_the_mean_size": 4.7, "mean_absolute_difference_in_changes_between_members_as_percent_of_their_mean_size": 12.0}, "RPBE against r²SCAN+rVV10": {"on_each_member's_sign": {"agree": 2, "disagree": 0}, "on_each_pair's_order": {"agree": 1, "disagree": 0}, "mean_difference": 1.45, "mean_absolute_difference_as_percent_of_the_mean_size": 46.8, "mean_absolute_difference_in_changes_between_members_as_percent_of_their_mean_size": 36.0}}}, {"quantity": "the saddle's energy from the gas, in eV", "methods_and_checks": [{"for": ["Zr(NMe₂)₄"], "about": "Plane-wave PAW DFT on slabs in VASP 6.6.1, with no zero-point terms. A learned potential proposed the structures, r²SCAN+rVV10 converged them, and any other method is a single point on those. This sort of step missed our check against measurements. Against 2 measured activation energies of water's and methanol's sticking on Si(001), with zero-point terms added, r²SCAN+rVV10 was off by 0.45 eV on average (123% of their mean size), and too low in each. On the same structures the error was 0.27 eV (74%) in HSE06-D3(BJ), 0.33 eV (92%) in rev-vdW-DF2, 0.15 eV (40%) in RPBE. An apparent activation energy of sticking is only a rough measure of the saddle's energy from the gas. No precursor was checked. These checks, and any counts of repeated searches, are from calculations in our DFT code, another code. On our DFT code's structures for 81 cases, VASP's barriers and energies differed from that code's by a mean 0.016 eV in r²SCAN+rVV10 (1.4% of their mean size), by 0.009 eV or less in HSE06-D3(BJ) and RPBE (under 1%), and by 0.031 eV in rev-vdW-DF2 (3%). In the 38 quickest of 64 cases that were repeated whole, r²SCAN+rVV10's values differed by a median 0.013 eV (1%). But three of those searches ended with another path or site, and had values up to fourfold, or 1.5 eV, apart. RPBE has no dispersion term, so can put a state that dispersion binds, as it does a large adsorbed molecule, far too high. The methods' agreement is therefore also counted without it."}, {"for": ["ZrCp(NMe₂)₃"], "about": "Plane-wave PAW DFT on slabs in VASP 6.6.1, with no zero-point terms. A learned potential proposed the structures, r²SCAN+rVV10 converged them, and any other method is a single point on those. This sort of step missed our check against measurements. Against 2 measured activation energies of water's and methanol's sticking on Si(001), with zero-point terms added, r²SCAN+rVV10 was off by 0.45 eV on average (123% of their mean size), and too low in each. On the same structures the error was 0.27 eV (74%) in HSE06-D3(BJ), 0.33 eV (92%) in rev-vdW-DF2, 0.15 eV (40%) in RPBE. An apparent activation energy of sticking is only a rough measure of the saddle's energy from the gas. No precursor was checked. These checks, and any counts of repeated searches, are from calculations in our DFT code, another code. On our DFT code's structures for 81 cases, VASP's barriers and energies differed from that code's by a mean 0.016 eV in r²SCAN+rVV10 (1.4% of their mean size), by 0.009 eV or less in HSE06-D3(BJ) and RPBE (under 1%), and by 0.031 eV in rev-vdW-DF2 (3%). In the 38 quickest of 64 cases that were repeated whole, r²SCAN+rVV10's values differed by a median 0.013 eV (1%). But three of those searches ended with another path or site, and had values up to fourfold, or 1.5 eV, apart. RPBE has no dispersion term, so can put a state that dispersion binds, as it does a large adsorbed molecule, far too high. The methods' agreement is therefore also counted without it. A value “on a cluster” is a hybrid's on the slab, corrected to the named method on a cluster that is cut from it, and so isn't independent of that hybrid's."}], "members": [{"member": "Zr(NMe₂)₄", "note": "Its own record lists a doubt. Its saddle is very loose, or another motion's.", "r²SCAN+rVV10": 2.55, "HSE06-D3(BJ)": 2.44, "rev-vdW-DF2": 2.52, "RPBE": 4.7}, {"member": "ZrCp(NMe₂)₃", "note": "Its own record lists a doubt. Its saddle is very loose, or another motion's.", "r²SCAN+rVV10": 2.29, "HSE06-D3(BJ)": 2.13, "rev-vdW-DF2": 2.17, "RPBE": 4.36, "ωB97M-V on a cluster": 2.01}], "agreement": {"margin": 0.03, "all methods but RPBE and ωB97M-V on a cluster": {"on_each_member's_sign": {"agree": 2, "disagree": 0}, "on_each_pair's_order": {"agree": 1, "disagree": 0}}, "all methods": {"on_each_member's_sign": {"agree": 2, "disagree": 0}, "on_each_pair's_order": {"agree": 1, "disagree": 0}}, "HSE06-D3(BJ) against r²SCAN+rVV10": {"on_each_member's_sign": {"agree": 2, "disagree": 0}, "on_each_pair's_order": {"agree": 1, "disagree": 0}, "mean_difference": -0.135, "mean_absolute_difference_as_percent_of_the_mean_size": 5.6, "mean_absolute_difference_in_changes_between_members_as_percent_of_their_mean_size": 19.2}, "rev-vdW-DF2 against r²SCAN+rVV10": {"on_each_member's_sign": {"agree": 2, "disagree": 0}, "on_each_pair's_order": {"agree": 1, "disagree": 0}, "mean_difference": -0.075, "mean_absolute_difference_as_percent_of_the_mean_size": 3.1, "mean_absolute_difference_in_changes_between_members_as_percent_of_their_mean_size": 34.6}, "RPBE against r²SCAN+rVV10": {"on_each_member's_sign": {"agree": 2, "disagree": 0}, "on_each_pair's_order": {"agree": 1, "disagree": 0}, "mean_difference": 2.11, "mean_absolute_difference_as_percent_of_the_mean_size": 87.2, "mean_absolute_difference_in_changes_between_members_as_percent_of_their_mean_size": 30.8}}}, {"quantity": "the adsorption energy, in eV", "methods_and_checks": [{"for": ["Zr(NMe₂)₄"], "about": "Plane-wave PAW DFT on slabs in VASP 6.6.1, with no zero-point terms. A learned potential proposed the structures, r²SCAN+rVV10 converged them, and any other method is a single point on those. This sort of step missed our check against measurements. Against 2 measured activation energies of water's and methanol's sticking on Si(001), with zero-point terms added, r²SCAN+rVV10 was off by 0.45 eV on average (123% of their mean size), and too low in each. On the same structures the error was 0.27 eV (74%) in HSE06-D3(BJ), 0.33 eV (92%) in rev-vdW-DF2, 0.15 eV (40%) in RPBE. An apparent activation energy of sticking is only a rough measure of the saddle's energy from the gas. No precursor was checked. These checks, and any counts of repeated searches, are from calculations in our DFT code, another code. On our DFT code's structures for 81 cases, VASP's barriers and energies differed from that code's by a mean 0.016 eV in r²SCAN+rVV10 (1.4% of their mean size), by 0.009 eV or less in HSE06-D3(BJ) and RPBE (under 1%), and by 0.031 eV in rev-vdW-DF2 (3%). In the 38 quickest of 64 cases that were repeated whole, r²SCAN+rVV10's values differed by a median 0.013 eV (1%). But three of those searches ended with another path or site, and had values up to fourfold, or 1.5 eV, apart. RPBE has no dispersion term, so can put a state that dispersion binds, as it does a large adsorbed molecule, far too high. The methods' agreement is therefore also counted without it."}, {"for": ["ZrCp(NMe₂)₃"], "about": "Plane-wave PAW DFT on slabs in VASP 6.6.1, with no zero-point terms. A learned potential proposed the structures, r²SCAN+rVV10 converged them, and any other method is a single point on those. This sort of step missed our check against measurements. Against 2 measured activation energies of water's and methanol's sticking on Si(001), with zero-point terms added, r²SCAN+rVV10 was off by 0.45 eV on average (123% of their mean size), and too low in each. On the same structures the error was 0.27 eV (74%) in HSE06-D3(BJ), 0.33 eV (92%) in rev-vdW-DF2, 0.15 eV (40%) in RPBE. An apparent activation energy of sticking is only a rough measure of the saddle's energy from the gas. No precursor was checked. These checks, and any counts of repeated searches, are from calculations in our DFT code, another code. On our DFT code's structures for 81 cases, VASP's barriers and energies differed from that code's by a mean 0.016 eV in r²SCAN+rVV10 (1.4% of their mean size), by 0.009 eV or less in HSE06-D3(BJ) and RPBE (under 1%), and by 0.031 eV in rev-vdW-DF2 (3%). In the 38 quickest of 64 cases that were repeated whole, r²SCAN+rVV10's values differed by a median 0.013 eV (1%). But three of those searches ended with another path or site, and had values up to fourfold, or 1.5 eV, apart. RPBE has no dispersion term, so can put a state that dispersion binds, as it does a large adsorbed molecule, far too high. The methods' agreement is therefore also counted without it. A value “on a cluster” is a hybrid's on the slab, corrected to the named method on a cluster that is cut from it, and so isn't independent of that hybrid's."}], "members": [{"member": "Zr(NMe₂)₄", "note": "Its own record lists a doubt.", "r²SCAN+rVV10": -0.65, "HSE06-D3(BJ)": -0.78, "rev-vdW-DF2": -0.56, "RPBE": 0.94}, {"member": "ZrCp(NMe₂)₃", "note": "Its own record lists a doubt.", "r²SCAN+rVV10": -0.67, "HSE06-D3(BJ)": -0.84, "rev-vdW-DF2": -0.62, "RPBE": 0.44, "ωB97M-V on a cluster": -0.81}], "agreement": {"margin": 0.03, "all methods but RPBE and ωB97M-V on a cluster": {"on_each_member's_sign": {"agree": 2, "disagree": 0}, "on_each_pair's_order": {"agree": 0, "disagree": 0, "too_close_to_tell": 1}}, "all methods": {"on_each_member's_sign": {"agree": 0, "disagree": 2}, "on_each_pair's_order": {"agree": 0, "disagree": 0, "too_close_to_tell": 1}}, "HSE06-D3(BJ) against r²SCAN+rVV10": {"on_each_member's_sign": {"agree": 2, "disagree": 0}, "on_each_pair's_order": {"agree": 0, "disagree": 0, "too_close_to_tell": 1}, "mean_difference": -0.15, "mean_absolute_difference_as_percent_of_the_mean_size": 22.7, "mean_absolute_difference_in_changes_between_members_as_percent_of_their_mean_size": null}, "rev-vdW-DF2 against r²SCAN+rVV10": {"on_each_member's_sign": {"agree": 2, "disagree": 0}, "on_each_pair's_order": {"agree": 0, "disagree": 0, "too_close_to_tell": 1}, "mean_difference": 0.07, "mean_absolute_difference_as_percent_of_the_mean_size": 10.6, "mean_absolute_difference_in_changes_between_members_as_percent_of_their_mean_size": null}, "RPBE against r²SCAN+rVV10": {"on_each_member's_sign": {"agree": 0, "disagree": 2}, "on_each_pair's_order": {"agree": 0, "disagree": 0, "too_close_to_tell": 1}, "mean_difference": 1.35, "mean_absolute_difference_as_percent_of_the_mean_size": 204.5, "mean_absolute_difference_in_changes_between_members_as_percent_of_their_mean_size": null}}}]}